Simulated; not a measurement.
{"defect": "a vacancy of O", "place": "2.4 Å into the ZnO from interface 2, ZnO(11-20) over amorphous Al₂O₃", "stack": "amorphous Al₂O₃ on ZnO(11-20)", "series": ["the O vacancy in a stack of amorphous Al₂O₃ on ZnO(11-20), by its depth at interface 2, ZnO(11-20) over amorphous Al₂O₃"], "model": "The clean cell has 253 atoms and is 11.2 × 10.4 Å in the plane. It repeats 13 Å of ZnO and 12 Å of amorphous Al₂O₃, with no vacuum. The periodic stack has 13 Å of ZnO(11-20), at its own lattice, and 12 Å of amorphous Al₂O₃, with two abrupt interfaces and no hydrogen. The glass was melted and quenched between the crystal's faces, with springs to keep the crystal whole, on the learned potential NEP89, and then annealed on the learned potential PET-MAD, while a restraint kept the layers from polarising along the normal. This one was chosen from 8 that r²SCAN relaxed, by their energies, gaps, built-in fields and odd coordinations. r²SCAN aged it by keeping whichever of 210 local disturbances lowered it without ordering the glass further, and relaxed its atoms and its period. One that lowered it by 0.3 eV, at rough settings, wasn't kept. It is one model of many possible local structures. The disorder of so small a cell leaves a built-in field of about 0.7 V/nm in the film, in HSE06, which shifts its levels with depth.", "method": "Plane-wave PAW DFT in our DFT code, with waves that fade out about a cutoff of 510 eV and end at 561, the one k-point (¼, ¼, ¼) and 0.01 eV of Gaussian smearing. The meta-GGA r²SCAN and the screened hybrid HSE06 each relaxed all the atoms, at a fixed lattice. The learned potential PET-MAD, which knows no charge, relaxed 58 starts near this site and proposed 20 forms. Rough neutral single points, and then the relaxed states' orbitals, suggested which charges could be stable with the Fermi level between about -0.2 and 2.8 eV on HSE06's scale below. No charge past ±4 was tried, nor past ±2 in a cell that differs from the clean one only by an O atom or an added H. r²SCAN relaxed the likeliest forms, and some that were built by rule, with the charge +2, +1 or 0. In each charge that it held, it also relaxed any new form among the lowest two that another learned potential found from those forms and 32 or more distortions. That search had two rounds, whose starts and forms are counted together, repeats included. The second had more and other distortions, and handed up to twice as many forms to r²SCAN. HSE06 relaxed the lowest of them and further starts, with the charge +2, +1 or 0. Each charge's lowest state was then solved again, in every functional, with a free spin and a search for lower electronic states. A charge counts only if it stays at the defect. Its periodic images are removed by this study's own solution of Komsa and Pasquarello's model, with a Gaussian charge and a fitted dipole between layers of calculated permittivity, lined up at the far atoms. As a check, HSE06 relaxed each state again in a cell of twice the area, without that search. A layer's band edges are calculated apart, in the same functional on a k-mesh, and lined up by the potential at its inner atoms. They are the bulk material's, and lack a thin layer's confinement, though a monolayer's are those of the lone sheet. A crystal's have r²SCAN's shift from spin–orbit coupling, which nothing else has, and a glass's lie in the tails of its bands. No energy has vibrations or temperature.", "known_errors": "Against 10 measured levels of dangling bonds at Si and SiC under SiO₂, HSE06 was 0.58 eV off on average (28% of the gap). That failed our check, as it did no better between like cases than predicting no change. On Si its +1/0 levels were on average 0.31 eV too low (28%), and its 0/−1 levels 0.13 eV too high (12%). On SiC those of a C adatom over a second-layer C, which may not be the measured centre, were 2.01 eV too high (62%). Against 46 measured levels of main-group defects in bulk crystals, placed in the middle of such stacks' channels, HSE06 gave a value for 43, and was 0.13 eV off on average (7% of the gap). That missed our marks, but beat predicting no change between like cases. Against 24 measured levels of transition metals placed likewise, HSE06 was 0.18 eV off on average (13% of the gap). That passed our check. Against 9 measured levels in insulators, which are less surely assigned, HSE06 gave a value for 7, and was 0.54 eV off on average (8% of the insulator's calculated gap), mostly too low. That missed our marks, but beat predicting no change between like cases. Against 36 measured valence offsets at insulators, HSE06 was 0.73 eV off on average (36% of their size), mostly too low. That missed our marks, but beat predicting no change between like cases. HSE06's isotropic hyperfine couplings were a median of 22% from 9 measured ones. That missed our marks, but beat predicting no change between like cases. This stack's HSE06 barrier for holes from ZnO into amorphous Al₂O₃, as a mean over its interfaces, is 0.93 eV (85%) under the median of 2 laboratories' measurements. A 4×4 k-mesh moved r²SCAN's formation energies of seven defects by up to 0.03 eV (about 1%) in a stack on Si that is 12 Å wide, and a Si vacancy's by 0.18 eV (about 5%) in one of 11 Å. The search for forms had one round unless the method says two, and it can miss a lower one, above all in a glass. After one round, a harder search put some charge over 0.1 eV lower in r²SCAN in 18 of 70 random defects, by 0.55 eV on average (19% of those formation energies) and up to 1.3. After two, a third round did so in 8 of 50 others, by 0.47 eV on average (23% of those formation energies) and up to 1.0. A state with fewer than two unpaired electrons had our DFT code's light search for lower electronic states, and its standard one lowered none of 180 such states. In 139 defects, VASP's r²SCAN levels on the same structures differed by 0.02 eV on average (0.8% of the first layer's HSE06 gap).", "notes": ["In HSE06's charge +2, +1 and 0 the atoms that have moved or rebonded reach nearly or right across the cell, so that form may need its own periodic images. "], "conventions": "Edges, levels and orbitals count from each functional's own valence edge of ZnO, where that layer comes nearest to the defect. A formation energy has the Fermi level there, and exchanges atoms with O₂ molecules. Atoms keep their numbers in the clean stack. The near atoms' places count from the defect's centre, with z across the layers. Each is at its periodic image nearest that, so a bond may cross the cell's edge. An IAO charge is an atom's charge in our DFT code's intrinsic atomic orbitals. A distortion includes any shift of whole layers against each other, which so small a cell can exaggerate.", "the_site_in_the_clean_stack_in_HSE06": {"atoms": [{"atom": "O107", "bonds_angstrom": ["Zn 1.948", "Zn 1.954", "Zn 1.964", "Zn 2.006"], "bond_angles_degrees": [106.6, 107.9, 108.1, 110.2, 110.6, 113.5], "iao_charge": -1.44}], "distances_between_its_neighbours_angstrom": [3.16, 3.17, 3.18, 3.24, 3.26, 3.28]}, "band_edges_eV": {"HSE06": {"ZnO": {"valence": 0.0, "conduction": 2.52}, "amorphous Al₂O₃": {"valence": -0.59, "conduction": 4.85}}, "HISS": {"ZnO": {"valence": 0.0, "conduction": 3.44}, "amorphous Al₂O₃": {"valence": -0.68, "conduction": 5.83}}, "TASK": {"ZnO": {"valence": 0.0, "conduction": 2.21}, "amorphous Al₂O₃": {"valence": -0.78, "conduction": 5.34}}, "r²SCAN": {"ZnO": {"valence": 0.0, "conduction": 1.24}, "amorphous Al₂O₃": {"valence": -0.68, "conduction": 3.69}}, "G₀W₀ from HSE06, in the bulk crystal, on HSE06's scale, with no like correction to the defect's levels": {"known_error": "G₀W₀'s edges aren't shown to be better than the hybrids'. It has no vertex terms or vibrations, its gap of Si is 1.41 eV, or 26% over the 1.12 measured at room temperature, and a start from r²SCAN made seven crystals' gaps 6 to 15% narrower.", "ZnO": {"valence": -1.18, "conduction": 2.63}}}, "lowest held charges as the Fermi level rises through the gap of ZnO": {"HSE06": ["+2", "0"], "HISS": ["+2", "0"], "TASK": ["+2", "0"], "r²SCAN": ["+2", "0"]}, "charge_transition_levels": [{"charges": "+2/+1", "eV": {"HSE06": 2.16, "HISS": 2.79, "TASK": 1.14, "r²SCAN": 1.19}, "against ZnO": {"in the gap": ["HSE06", "HISS", "TASK", "r²SCAN"]}, "in_HSE06": {"both_charges_can_be_the_lowest": false, "mass_weighted_distortion_angstrom_root_u": 6.2, "from the edges of ZnO, eV": {"over_valence": 2.16, "under_conduction": 0.37}, "from the edges of amorphous Al₂O₃, eV": {"over_valence": 2.75, "under_conduction": 2.69}, "at the fixed atoms of charge +1": {"vertical_level_eV": 0.82, "relaxation_energy_eV": 1.34}}}, {"charges": "+2/0", "eV": {"HSE06": 1.97, "HISS": 2.61, "TASK": 0.9, "r²SCAN": 0.99}, "against ZnO": {"in the gap": ["HSE06", "HISS", "TASK", "r²SCAN"]}, "in_HSE06": {"both_charges_can_be_the_lowest": true, "mass_weighted_distortion_angstrom_root_u": 11.1, "note": "The two charges differ in their bonds, so the distortion and any relaxation energy include that rebonding, which may have a barrier.", "from the edges of ZnO, eV": {"over_valence": 1.97, "under_conduction": 0.55}, "from the edges of amorphous Al₂O₃, eV": {"over_valence": 2.56, "under_conduction": 2.88}}}, {"charges": "+1/0", "eV": {"HSE06": 1.78, "HISS": 2.43, "TASK": 0.65, "r²SCAN": 0.8}, "against ZnO": {"in the gap": ["HSE06", "HISS", "TASK", "r²SCAN"]}, "in_HSE06": {"both_charges_can_be_the_lowest": false, "mass_weighted_distortion_angstrom_root_u": 5.2, "note": "The two charges differ in their bonds, so the distortion and any relaxation energy include that rebonding, which may have a barrier.", "from the edges of ZnO, eV": {"over_valence": 1.78, "under_conduction": 0.74}, "from the edges of amorphous Al₂O₃, eV": {"over_valence": 2.37, "under_conduction": 3.06}, "at the fixed atoms of charge +1": {"vertical_level_eV": 2.8, "relaxation_energy_eV": 1.02}, "at the fixed atoms of charge 0": {"vertical_level_eV": 0.64, "relaxation_energy_eV": 1.14}}}], "U = E(q+1) + E(q−1) − 2E(q), in eV, by q": {"+1": {"HSE06": -0.37, "HISS": -0.36, "TASK": -0.49, "r²SCAN": -0.39}}, "charge_states": [{"charge": "+2", "formation_energy_eV": {"HSE06": -0.05, "HISS": -0.8, "r²SCAN": 2.06}, "in_HSE06": {"net_spin_moment_mu_B": 0, "atoms": [{"atom": "Zn4", "bonds_angstrom": {"O182": 1.882, "O216": 1.892, "O245": 1.981, "O190": 2.092}, "bond_angles_degrees": [83.6, 86.7, 93.6, 95.2, 132.2, 133.9], "iao_charge": 1.48, "iao_charge_in_the_clean_stack": 1.48}, {"atom": "Zn12", "bonds_angstrom": {"O91": 1.9, "O97": 1.926, "O189": 1.932}, "bond_angles_degrees": [113.3, 120.4, 123.2], "iao_charge": 1.44, "iao_charge_in_the_clean_stack": 1.46}, {"atom": "Zn20", "bonds_angstrom": {"O77": 1.889, "O84": 1.893, "O90": 1.914}, "bond_angles_degrees": [117.1, 119.7, 119.7], "iao_charge": 1.42, "iao_charge_in_the_clean_stack": 1.45}, {"atom": "Zn16", "bonds_angstrom": {"O216": 1.831, "O95": 1.919, "O101": 1.92}, "bond_angles_degrees": [117.5, 118.8, 122.1], "iao_charge": 1.43, "iao_charge_in_the_clean_stack": 1.45}, {"atom": "Zn3", "bonds_angstrom": {"O126": 2.034, "O225": 2.043, "O112": 2.123, "O228": 2.127, "O208": 2.289}, "iao_charge": 1.51, "iao_charge_in_the_clean_stack": 1.51}, {"atom": "O216", "bonds_angstrom": {"Zn16": 1.831, "Zn4": 1.892, "Zn6": 1.917}, "bond_angles_degrees": [91.5, 116.0, 127.8], "iao_charge": -1.39, "iao_charge_in_the_clean_stack": -1.37}, {"atom": "O228", "bonds_angstrom": {"Al161": 1.826, "Zn15": 1.957, "Zn5": 2.03, "Zn3": 2.127}, "bond_angles_degrees": [93.8, 95.1, 99.1, 110.4, 113.9, 132.1], "iao_charge": -1.23, "iao_charge_in_the_clean_stack": -1.25}], "distances_across_the_defect_angstrom": {"Zn4–Zn16": 3.34, "Zn4–Zn12": 3.78, "Zn12–Zn16": 3.91, "Zn20–Zn16": 3.99, "Zn12–Zn20": 4.0, "Zn4–Zn20": 4.07}, "new_bonds_angstrom": {"Zn3–O228": 2.13, "Zn4–O190": 2.09, "Zn4–O216": 1.89}, "broken_bonds_angstrom": {"Zn3–O216": 3.29, "Zn4–O228": 3.29}, "largest_move_of_a_host_atom_angstrom": {"within 5 Å": 0.87, "beyond": 0.53}, "localised_orbitals": [{"eV": 3.42, "spin": "both", "filling": 0.0, "share_on_the_near_atoms": 0.38, "largest_shares": {"Zn12": 0.08, "Zn20": 0.05, "Zn4": 0.05, "Zn16": 0.02}}], "included_correction_for_periodic_images_eV": 0.43, "near_atoms_angstrom": {"Zn4": [0.96, -0.02, -2.05], "Zn12": [-2.22, 0.75, -0.17], "Zn20": [1.19, 0.75, 1.93], "Zn16": [-0.04, -2.49, -0.04], "O216": [0.84, -1.82, -1.49], "O91": [-2.71, 0.0, 1.51], "O182": [-0.26, 1.13, -2.9], "O90": [0.94, 2.6, 1.48], "O97": [-1.76, 2.62, -0.06], "O77": [0.05, -0.05, 3.21], "O95": [0.95, -2.66, 1.6], "O101": [-1.96, -2.59, -0.08], "O189": [-2.7, -0.03, -1.87], "O84": [2.86, -0.08, 1.62], "O245": [2.88, 0.12, -1.6], "Zn15": [0.09, 3.35, -0.14], "Zn6": [2.75, -2.0, -1.47], "O228": [0.88, 3.27, -1.93], "O190": [1.69, -0.46, -3.96], "Al161": [-0.34, 2.99, -3.26], "Zn5": [2.87, 2.91, -1.82], "O112": [0.09, -4.99, -0.21], "O126": [2.03, -3.83, -3.37], "Zn3": [0.93, -5.04, -2.16], "O225": [-0.62, 4.81, -3.37], "O208": [3.13, 4.89, -1.78]}}, "higher_forms_without_the_electronic_search": {"r²SCAN": [{"eV_higher": 0.67, "net_spin_moment_mu_B": 0}]}}, {"charge": "+1", "formation_energy_eV": {"HSE06": 2.11, "HISS": 1.99, "r²SCAN": 3.25}, "in_HSE06": {"net_spin_moment_mu_B": 1, "atoms": [{"atom": "Zn4", "bonds_angstrom": {"O182": 1.898, "O216": 1.92, "O245": 1.982, "O190": 2.195}, "bond_angles_degrees": [80.2, 82.8, 89.7, 94.2, 130.9, 131.5], "iao_charge": 1.41, "iao_charge_in_the_clean_stack": 1.48}, {"atom": "Zn12", "bonds_angstrom": {"O91": 1.961, "O97": 1.975, "O189": 2.033}, "bond_angles_degrees": [108.3, 110.4, 113.9], "iao_charge": 1.22, "iao_charge_in_the_clean_stack": 1.46}, {"atom": "Zn20", "bonds_angstrom": {"O77": 1.951, "O84": 1.956, "O90": 1.964}, "bond_angles_degrees": [108.4, 111.0, 113.0], "iao_charge": 1.23, "iao_charge_in_the_clean_stack": 1.45}, {"atom": "Zn16", "bonds_angstrom": {"O216": 1.85, "O95": 1.926, "O101": 1.927}, "bond_angles_degrees": [118.4, 119.0, 119.1], "iao_charge": 1.35, "iao_charge_in_the_clean_stack": 1.45}, {"atom": "Zn3", "bonds_angstrom": {"O126": 2.045, "O225": 2.059, "O112": 2.086, "O228": 2.136}, "bond_angles_degrees": [76.1, 84.2, 101.7, 104.6, 129.4, 141.6], "iao_charge": 1.52, "iao_charge_in_the_clean_stack": 1.51}, {"atom": "O216", "bonds_angstrom": {"Zn16": 1.85, "Zn6": 1.916, "Zn4": 1.92}, "bond_angles_degrees": [91.2, 109.4, 115.0], "iao_charge": -1.37, "iao_charge_in_the_clean_stack": -1.37}, {"atom": "O228", "bonds_angstrom": {"Al161": 1.812, "Zn15": 1.97, "Zn5": 2.015, "Zn3": 2.136}, "bond_angles_degrees": [93.5, 95.6, 99.7, 109.6, 113.2, 133.3], "iao_charge": -1.23, "iao_charge_in_the_clean_stack": -1.25}], "distances_across_the_defect_angstrom": {"Zn4–Zn16": 3.08, "Zn12–Zn20": 3.25, "Zn12–Zn16": 3.28, "Zn20–Zn16": 3.37, "Zn4–Zn12": 3.37, "Zn4–Zn20": 3.6}, "new_bonds_angstrom": {"Zn3–O228": 2.14, "Zn4–O190": 2.19, "Zn4–O216": 1.92}, "broken_bonds_angstrom": {"Zn3–O216": 3.18, "Zn4–O228": 3.28}, "largest_move_of_a_host_atom_angstrom": {"within 5 Å": 0.82, "beyond": 0.52}, "hirshfeld_spins": {"Zn12": 0.21, "Zn20": 0.2, "Zn16": 0.09, "Zn4": 0.08}, "hyperfine_couplings_MHz": [{"atom": "Zn12", "isotope": "Zn-67", "isotropic": 198.3, "principal_values": [190.0, 190.3, 214.8]}, {"atom": "Zn20", "isotope": "Zn-67", "isotropic": 145.3, "principal_values": [137.5, 138.0, 160.4]}, {"atom": "O91", "isotope": "O-17", "isotropic": -35.9, "principal_values": [-47.0, -30.5, -30.3]}, {"atom": "O216", "isotope": "O-17", "isotropic": -23.2, "principal_values": [-45.5, -12.1, -12.1]}], "localised_orbitals": [{"eV": 1.27, "spin": "up", "filling": 1.0, "share_on_the_near_atoms": 0.86, "largest_shares": {"Zn12": 0.2, "Zn20": 0.18, "Zn16": 0.08, "Zn4": 0.07}}, {"eV": 2.54, "spin": "down", "filling": 0.0, "share_on_the_near_atoms": 0.67, "largest_shares": {"Zn12": 0.14, "Zn20": 0.14, "Zn16": 0.06, "Zn4": 0.05}}], "included_correction_for_periodic_images_eV": 0.11, "near_atoms_angstrom": {"Zn12": [-1.81, 0.61, -0.1], "Zn20": [0.96, 0.61, 1.6], "Zn4": [0.93, -0.02, -1.95], "Zn16": [-0.07, -2.17, 0.01], "O216": [0.84, -1.9, -1.58], "O90": [0.94, 2.57, 1.47], "O91": [-2.72, -0.01, 1.52], "O97": [-1.75, 2.59, -0.06], "O182": [-0.23, 1.12, -2.92], "O77": [0.05, -0.05, 3.19], "O84": [2.79, -0.07, 1.6], "O95": [0.93, -2.65, 1.58], "O101": [-1.95, -2.58, -0.07], "O189": [-2.67, -0.03, -1.83], "O245": [2.88, 0.1, -1.58], "Zn15": [0.1, 3.32, -0.15], "Zn6": [2.74, -2.01, -1.46], "O228": [0.89, 3.26, -1.95], "O190": [1.72, -0.46, -3.95], "Al161": [-0.33, 2.99, -3.26], "Zn5": [2.87, 2.91, -1.81], "O112": [0.1, -5.06, -0.23], "O126": [2.04, -3.85, -3.39], "Zn3": [0.93, -5.03, -2.14], "O225": [-0.61, 4.81, -3.38]}}, "higher_forms_without_the_electronic_search": {"r²SCAN": [{"eV_higher": 0.43, "net_spin_moment_mu_B": 1}]}}, {"charge": "0", "formation_energy_eV": {"HSE06": 3.89, "HISS": 4.42, "r²SCAN": 4.05}, "in_HSE06": {"net_spin_moment_mu_B": 0, "atoms": [{"atom": "Zn4", "bonds_angstrom": {"O182": 1.928, "O216": 1.972, "O245": 1.995}, "bond_angles_degrees": [93.3, 124.2, 124.7], "iao_charge": 1.31, "iao_charge_in_the_clean_stack": 1.48}, {"atom": "Zn12", "bonds_angstrom": {"O97": 2.019, "O91": 2.027, "O189": 2.161, "Zn20": 2.767, "Zn16": 2.783}, "iao_charge": 1.06, "iao_charge_in_the_clean_stack": 1.46}, {"atom": "Zn20", "bonds_angstrom": {"O84": 2.024, "O90": 2.024, "O77": 2.03, "Zn12": 2.767, "Zn16": 2.842}, "iao_charge": 1.08, "iao_charge_in_the_clean_stack": 1.45}, {"atom": "Zn16", "bonds_angstrom": {"O216": 1.915, "O101": 1.98, "O95": 1.984, "Zn12": 2.783, "Zn20": 2.842}, "iao_charge": 1.22, "iao_charge_in_the_clean_stack": 1.45}, {"atom": "Zn3", "bonds_angstrom": {"O126": 2.044, "O112": 2.065, "O225": 2.071, "O228": 2.156}, "bond_angles_degrees": [75.6, 82.9, 100.8, 104.6, 127.3, 144.8], "iao_charge": 1.52, "iao_charge_in_the_clean_stack": 1.51}, {"atom": "O216", "bonds_angstrom": {"Zn6": 1.9, "Zn16": 1.915, "Zn4": 1.972}, "bond_angles_degrees": [87.8, 91.2, 111.4], "iao_charge": -1.4, "iao_charge_in_the_clean_stack": -1.37}, {"atom": "O228", "bonds_angstrom": {"Al161": 1.802, "Zn15": 1.977, "Zn5": 2.003, "Zn3": 2.156}, "bond_angles_degrees": [93.4, 95.8, 100.0, 109.2, 113.1, 133.5], "iao_charge": -1.23, "iao_charge_in_the_clean_stack": -1.25}], "distances_across_the_defect_angstrom": {"Zn4–Zn16": 2.7, "Zn12–Zn20": 2.77, "Zn12–Zn16": 2.78, "Zn20–Zn16": 2.84, "Zn4–Zn12": 2.97, "Zn4–Zn20": 3.12}, "new_bonds_angstrom": {"Zn3–O228": 2.16, "Zn4–O216": 1.97, "Zn12–Zn16": 2.78, "Zn12–Zn20": 2.77, "Zn16–Zn20": 2.84}, "broken_bonds_angstrom": {"Zn3–O216": 3.1, "Zn4–O228": 3.25}, "largest_move_of_a_host_atom_angstrom": {"within 5 Å": 0.71, "beyond": 0.5}, "localised_orbitals": [{"eV": 1.07, "spin": "both", "filling": 1.0, "share_on_the_near_atoms": 0.87, "largest_shares": {"Zn12": 0.16, "Zn20": 0.15, "O216": 0.12, "Zn16": 0.1}}, {"eV": 5.25, "spin": "both", "filling": 0.0, "share_on_the_near_atoms": 0.5, "largest_shares": {"Zn16": 0.07, "Zn4": 0.07, "Zn20": 0.07, "Zn12": 0.05}}], "included_correction_for_periodic_images_eV": 0.0, "near_atoms_angstrom": {"Zn12": [-1.56, 0.54, -0.04], "Zn20": [0.82, 0.52, 1.37], "Zn16": [-0.09, -1.82, 0.03], "Zn4": [0.85, 0.02, -1.71], "O216": [0.81, -1.95, -1.66], "O90": [0.94, 2.53, 1.46], "O97": [-1.74, 2.55, -0.05], "O182": [-0.2, 1.1, -2.92], "O91": [-2.73, -0.01, 1.52], "O77": [0.05, -0.05, 3.16], "O84": [2.75, -0.07, 1.59], "O95": [0.91, -2.63, 1.54], "O101": [-1.92, -2.57, -0.06], "O189": [-2.65, -0.03, -1.82], "O245": [2.83, 0.1, -1.56], "Zn15": [0.09, 3.3, -0.14], "Zn6": [2.69, -2.02, -1.44], "O228": [0.9, 3.26, -1.95], "Al161": [-0.32, 2.98, -3.26], "Zn5": [2.86, 2.9, -1.79], "O112": [0.11, -5.1, -0.24], "Zn3": [0.92, -5.02, -2.13], "O126": [2.05, -3.89, -3.41], "O225": [-0.61, 4.8, -3.39]}}, "higher_forms_without_the_electronic_search": {"HSE06": [{"eV_higher": 0.03, "net_spin_moment_mu_B": 0, "new_bonds_angstrom": {"Zn4–Zn12": 2.78, "Zn4–Zn20": 2.8}}]}}], "to_add_to_HSE06's_formation_energies_eV": {"with O from ZnO that is in equilibrium with the element Zn": -3.1}, "agreement_of_the_functionals": {"formation_energies_of_one_sign": "2 of 3"}, "run_times": ["r²SCAN relaxation in our DFT code, 29 runs (252 to 253 atoms): 65 to 446 s each on 16 vCPUs (AMD EPYC, Intel Xeon, Intel Xeon 6975P-C).", "search of the defect's forms with the learned potential PET-MAD, 2 runs (252 atoms): 283 to 321 s each on 16 vCPUs (AMD EPYC).", "r²SCAN single point with a search for lower states in our DFT code, 4 runs (252 to 253 atoms): 106 to 216 s each on 16 vCPUs (AMD EPYC, Intel Xeon).", "r²SCAN rough single points on the proposed forms in our DFT code, 3 runs (252 atoms): 112 to 138 s each on 16 vCPUs (Intel Xeon, Intel Xeon 6975P-C).", "relaxations with a learned potential, and not DFT, 6 runs (252 atoms): 9 to 25 s each on one shared H100.", "HSE06 relaxation in our DFT code, 5 runs (252 to 253 atoms): 284 to 559 s each on 16 vCPUs (AMD EPYC).", "HSE06 single point with a search for lower states in our DFT code (253 atoms): 45 s on one H200.", "HSE06 single point with a search for lower states in our DFT code, 6 runs (252 atoms): 559 to 1,090 s each on 32 vCPUs (AMD EPYC, AMD EPYC 9755, Intel Xeon).", "HISS single point with a search for lower states in our DFT code, 3 runs (252 atoms): 654 to 1,119 s each on 32 vCPUs (AMD EPYC, AMD EPYC 9755).", "HISS single point with a search for lower states in our DFT code (253 atoms): 56 s on one H200.", "TASK single point with a search for lower states in our DFT code, 4 runs (252 to 253 atoms): 130 to 445 s each on 16 vCPUs (AMD EPYC, Intel Xeon).", "HSE06 relaxation in our DFT code (506 atoms): 1,159 s on 60 vCPUs (Intel Xeon).", "HSE06 relaxation in our DFT code, 3 runs (505 atoms): 39 to 84 s each on one H100."]}